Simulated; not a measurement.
{"formula": "C12H6HgI2N2O2", "space_group": "Cc", "property": "orbital make-up of the electronic states", "method": {"name": "r²SCAN+rVV10, with Löwdin's projections of the states", "program": "our DFT code", "known_error": "In our tests on 61 crystals, our DFT code and VASP agreed within 0.05 eV on a centre and 1 point on a share nine times in ten, but another choice of orbitals often changes a share by 10 to 60% of itself, and typically moves a centre by 0.1 eV, or by 0.3 for an early metal's d and 0.7 for a metal's p."}, "notes": ["Our DFT code projects the states on free atoms' orbitals, made orthogonal by Löwdin's method, and our own script averages over energy, so counts and shares are approximate.", "A shell's centre is the mean energy of the middle 80% of its filled states, over all its element's atoms, and its marks are the means around their 10% and 90% points. Its count includes its share of the bonds, so a formally empty shell has one too.", "What a shell has below the lowest energy that is counted, as in the 2s bands of N, O and F, is left out, so its count can be short.", "Energies are from the valence-band top, and states are counted down to −12 eV, or −17 for Hg 5d. A shell may have gaps between its marks, so its centre is a mean and needn't be a level. Weight in a distant band can pull a mark far out, and the centre too.", "The shares of the highest filled and the lowest empty state are means over any states that are degenerate with them. Those within 0.3 eV can differ, since a flatter band nearby can outweigh that state.", "The rest of the states lies in shells that aren't named, such as most elements' outer s, or in no orbital, as between the atoms. Most metals' empty p shells aren't projected on, so their neighbours' counts and shares take in part of that weight.", "These states are calculated without spin–orbit coupling, which would split Hg 5d and I 5p.", "The remaining notes are on the crystal's structure and ground state.", "Without spin–orbit coupling, a narrow gap in r²SCAN+rVV10 of a compound of Sb, Te, Hg or Tl can be too wide as well as too narrow.", "With spin–orbit coupling a gap in r²SCAN+rVV10 is usually too narrow, so it needn't be nearer the real one than the gap without."], "structure": {"cell": {"a": 11.382, "b": 8.106, "c": 15.666, "beta": 109.11}, "sites": [["Hg", "4a", 0.0025, 0.0318, -0.0023], ["C", "4a", 0.0302, 0.3748, 0.1221], ["C", "4a", 0.06, 0.4722, 0.1994], ["C", "4a", 0.1391, 0.4092, 0.2797], ["C", "4a", 0.1608, 0.1654, 0.1979], ["C", "4a", 0.1909, 0.2533, 0.2795], ["C", "4a", 0.216, -0.0022, 0.6944], ["C", "4a", 0.2212, 0.2333, 0.6125], ["C", "4a", 0.2744, 0.182, 0.3643], ["C", "4a", 0.3037, 0.0653, 0.7715], ["C", "4a", 0.3069, 0.3093, 0.6865], ["C", "4a", 0.3493, 0.2231, 0.7668], ["C", "4a", 0.3459, 0.0252, 0.3575], ["O", "4a", 0.2884, 0.2426, 0.438], ["O", "4a", 0.4326, 0.0208, 0.9216], ["N", "4a", 0.0789, 0.2248, 0.1219], ["N", "4a", 0.1784, 0.0812, 0.6165], ["H", "4a", 0.019, 0.4062, 0.6955], ["H", "4a", 0.1622, 0.4779, 0.3426], ["H", "4a", 0.1855, 0.2964, 0.5481], ["H", "4a", 0.3386, 0.4332, 0.6801], ["H", "4a", 0.4162, 0.2759, 0.8266], ["H", "4a", 0.466, 0.0829, 0.5581], ["I", "4a", 0.0346, 0.125, 0.8417], ["I", "4a", 0.3355, 0.3303, 0.0353]], "relaxed_in": "r²SCAN+rVV10", "starting_structure": "a measured one from the Crystallography Open Database"}, "values": {"filled_shells": {"Hg 5d": {"electrons_per_atom": 9.9, "centre_eV": -5.77, "lower_mark_eV": -6.3, "upper_mark_eV": -4.2}, "C 2p": {"electrons_per_atom": 2.5, "centre_eV": -5.58, "lower_mark_eV": -9.8, "upper_mark_eV": -1.8}, "O 2p": {"electrons_per_atom": 4.5, "centre_eV": -4.02, "lower_mark_eV": -7.2, "upper_mark_eV": -0.8}, "N 2p": {"electrons_per_atom": 3.5, "centre_eV": -4.69, "lower_mark_eV": -9.8, "upper_mark_eV": -1.4}, "H 1s": {"electrons_per_atom": 0.7, "centre_eV": -6.13, "lower_mark_eV": -9.9, "upper_mark_eV": -3.7}, "I 5p": {"electrons_per_atom": 5.5, "centre_eV": -0.89, "lower_mark_eV": -2.8, "upper_mark_eV": -0.2}}, "shares_within_0.3_eV_of_the_valence_band_top_percent": {"I 5p": 88, "C 2p": 3, "N 2p": 2, "Hg 5d": 2, "O 2p": 2, "the rest": 2}, "shares_within_0.3_eV_of_the_conduction_band_bottom_percent": {"C 2p": 58, "O 2p": 32, "I 5p": 5, "N 2p": 1, "the rest": 3}, "shares_of_the_highest_filled_state_percent": {"I 5p": 88, "N 2p": 3, "C 2p": 3, "Hg 5d": 3, "O 2p": 1, "the rest": 3}, "shares_of_the_lowest_empty_state_percent": {"C 2p": 59, "O 2p": 34, "I 5p": 3, "N 2p": 1, "the rest": 4}}, "ground_state": {"method": "r²SCAN+rVV10", "program": "our DFT code", "energy_above_hull_meV_per_atom": 266, "magnetic_order": "none"}, "run_times": {"this_property": ["Our DFT code, r²SCAN+rVV10 single point with density of states (50 atoms, 4×4×4 k-mesh, 9×9×9 k-mesh for the density of states): 13 min on 16 vCPUs (Intel Xeon)."]}}